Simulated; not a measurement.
{"formula": "Hf6IrN", "space_group": "P-1", "property": "orbital make-up of the electronic states", "method": {"name": "r²SCAN, with Löwdin's projections of the states", "program": "our DFT code", "known_error": "In our tests on 61 crystals, our DFT code and VASP agreed within 0.05 eV on a centre and 1 point on a share nine times in ten, but another choice of orbitals often changes a share by 10 to 60% of itself, and typically moves a centre by 0.1 eV, or by 0.3 for an early metal's d and 0.7 for a metal's p."}, "notes": ["Our DFT code projects the states on free atoms' orbitals, made orthogonal by Löwdin's method, and our own script averages over energy, so counts and shares are approximate.", "A shell's centre is the mean energy of the middle 80% of its filled states, over all its element's atoms, and its marks are the means around their 10% and 90% points. Its count includes its share of the bonds, so a formally empty shell has one too.", "What a shell has below the lowest energy that is counted, as in the 2s bands of N, O and F, is left out, so its count can be short.", "Energies are from the Fermi level, and states are counted down to −12 eV. A shell may have gaps between its marks, so its centre is a mean and needn't be a level. Weight in a distant band can pull a mark far out, and the centre too.", "Densities of states are of both spins, and are converged to about 5%, except beside narrow peaks and in dips. Those at the Fermi level are averaged over about 0.1 eV, so beside a steep edge they take in its tail.", "The rest of the states lies in shells that aren't named, such as most elements' outer s, or in no orbital, as between the atoms. Most metals' empty p shells aren't projected on, so their neighbours' counts and shares take in part of that weight.", "These states are calculated without spin–orbit coupling, which would split Hf 5d and Ir 5d."], "values": {"filled_shells": {"Hf 5d": {"electrons_per_atom": 2.9, "centre_eV": -2.18, "lower_mark_eV": -5.2, "upper_mark_eV": -0.5}, "Ir 5d": {"electrons_per_atom": 7.9, "centre_eV": -3.59, "lower_mark_eV": -4.3, "upper_mark_eV": -2.3}, "N 2p": {"electrons_per_atom": 4.1, "centre_eV": -5.31, "lower_mark_eV": -6.3, "upper_mark_eV": -2.7}}, "states_at_the_fermi_level_per_eV_per_atom": 0.46, "mean_states_per_eV_per_atom_in_ranges_from_the_fermi_level": {"−1.5 to 0 eV": 0.71, "−0.3 to 0 eV": 0.45, "0 to 0.3 eV": 0.52, "0 to 1.5 eV": 0.8}, "shares_at_the_fermi_level_percent": {"Hf 5d": 80, "Ir 5d": 6, "N 2p": 1, "the rest": 13}, "states_at_the_fermi_level_per_eV_per_atom_of_its_element": {"Hf 5d": 0.5, "Ir 5d": 0.22, "N 2p": 0.038}}, "structure": {"cell": {"a": 4.997, "b": 5.673, "c": 5.82, "alpha": 97.64, "beta": 113.81, "gamma": 91.26}, "sites": [["Hf", "2i", 0.1051, 0.6319, 0.2434], ["Hf", "2i", 0.2614, 0.1722, 0.5154], ["Hf", "2i", 0.4381, 0.7075, 0.8437], ["Ir", "1a", 0, 0, 0], ["N", "1h", 0.5, 0.5, 0.5]], "relaxed_in": "r²SCAN", "starting_structure": "a calculated one from the Alexandria database"}, "ground_state": {"method": "r²SCAN", "program": "our DFT code", "energy_above_hull_meV_per_atom": 94, "magnetic_order": "none"}, "notes_on_the_results": {"notes": ["Within 1.5 eV of the Fermi level the density of states, per eV and atom and averaged over about 0.1 eV, is highest (1.02) at −1.25 eV. It stays above half of that from −2.33 to −0.38 eV, which reaches beyond those 1.5 eV. Within 1.5 eV of the Fermi level it is lowest (0.45) at −0.25 eV."]}, "run_times": {"this_property": ["Our DFT code, r²SCAN single point with density of states (8 atoms, 392 k-points, 2,340-point k-mesh for the density of states): 2.6 min on 16 vCPUs (Intel Xeon)."]}}